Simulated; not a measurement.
{"material": "MoP on 4H-SiC(000-1)", "family": "contacts to silicon carbide", "design": {"semiconductor": "4H-SiC", "face": "(000-1)", "contact": "MoP"}, "name": "MoP on 4H-SiC(000-1)", "semiconductor": "4H-SiC", "semiconductor_face": "(000-1)", "contact": "MoP", "contact_structure": "relaxed from COD 1539074", "contact_space_group": "P-6m2", "spin": "none, so any magnetic order is left out", "terminating_element": null, "segregated_element": null, "method": "Periodic cells of alternating semiconductor and contact, each with two interfaces and its own orientation of the contact, which takes the strain. The learned potential PET-MAD chose each cell's endings and arrangement. Our DFT code then relaxed all but the semiconductor's middle in r²SCAN (PAW, 480 eV). A barrier joins r²SCAN's Fermi level to the bulk's HSE06 band edges through the electrostatic potential in that middle, with spin–orbit coupling in the valence edge. It is the named face's, and the interface energy is the mean of that face's and the opposite one's. The interface energy is against the bulk semiconductor and the strained contact, whose strain energy is the learned potential's, at the chemical potentials given, which are in the middle of any range that is left free, and against the pure element for any added atoms. That with no reservoir has each cell at the potentials that favour it least, of those that the two crystals allow. A relaxation has settled once its forces are under 0.12 eV/Å and the next step promises under 0.03 eV, or once they are under 0.35 eV/Å and two steps have gained under 0.03 eV.", "check_against_measurements": {"summary": "This method failed its comparison with measurements on such contacts. Against 8 published barriers of cleanly laid or reacted contacts on bare 6H-SiC, it was 0.39 eV off (root mean square), and 0.18 eV too high on average. Seven more, on oxygen-covered 3C-SiC, were 0.71 eV too low. Over all 15, the difference between two contacts was 0.51 eV off, which is worse than the 0.41 eV of predicting none, and had the right sign in only 12 of 23 pairs that differ by 0.2 eV or more. Most compounds, and interface energies, are unchecked. The calculated gaps are 0.11 to 0.14 eV under the measured ones in Hara's thesis (Kyoto University). So these values are this method's, and aren't known to be a real contact's.", "properties": {}}, "notes": ["with one cell, the barrier is that of the arrangement found, and another search could give a different one", "on this polar face the barrier is rough, as the potential's slope in the semiconductor's middle is followed in a straight line to the face", "every interface is clean and at 0 K; the search lets the outer 3 to 4 Å of each crystal mix, which for a reactive metal can take up most or all of the contact, as that may be only 11 Å thick", "the search is short and can miss the lowest arrangement, and the barriers have no image lowering or band bending", "the k-mesh is shifted to leave out the zone's centre, so states at a band's very edge aren't sampled; a negative barrier means that the Fermi level lies in the band, and its size is rough", "VASP supplied the band edges' small steps from the k-mesh to the true extrema, and the spin–orbit shift", "the search could add or remove outer atoms, so the element that meets the contact needn't be the one that usually ends this face"], "caution": "Some of these results are doubtful; see the notes after them.", "electron_barrier_eV": -0.12, "hole_barrier_eV": 3.26, "hse06_band_gap_eV": 3.14, "interface_energy_J_per_m2": 1.39, "interface_energy_with_no_reservoir_J_per_m2": 2.09, "values_are": "means over the cells", "cells_without_a_result": 0, "barrier_standard_error_eV": 0.27, "barrier_standard_error_is": "from the 0.27 eV by which such a contact's cells usually scatter", "chemical_potentials_against_the_elements_eV": {"Si": -0.36, "C": -0.36, "Mo": -0.71, "P": -0.71}, "cells": [{"contact_face": "(0001)", "contact_strains_percent": [-4.9, -4.9], "area_angstrom2": 24.6, "formula": "C27Mo12P15Si27", "electron_barrier_eV": -0.12, "hole_barrier_eV": 3.26, "interface_energy_J_per_m2": 1.39, "rough_electron_barrier_at_the_opposite_face_eV": 0.09, "k_mesh": [6, 6, 1], "largest_force_eV_per_angstrom": 0.052, "relaxation_settled": true, "thickest_mixed_layer_angstrom": 0.0, "contact_atoms": 27, "contact_atoms_over_3.6_angstrom_from_the_semiconductors": 21, "structure_from_the_learned_potential": {"lattice_angstrom": [[4.614, 2.664, 0.0], [-4.614, 2.664, 0.0], [-0.006, -1.794, 37.849]], "species": ["P", "P", "P", "Mo", "Mo", "Mo", "P", "P", "P", "Si", "Si", "Si", "C", "C", "C", "Si", "Si", "Si", "C", "C", "C", "Si", "Si", "Si", "C", "C", "C", "Si", "Si", "Si", "C", "C", "C", "Si", "Si", "Si", "C", "C", "C", "Si", "Si", "Si", "C", "C", "C", "Si", "Si", "Si", "C", "C", "C", "Si", "Si", "Si", "C", "C", "C", "Si", "Si", "Si", "C", "C", "C", "P", "P", "P", "Mo", "Mo", "Mo", "P", "P", "P", "Mo", "Mo", "Mo", "P", "P", "P", "Mo", "Mo", "Mo"], "cartesian_positions_angstrom": [[-1.533, 2.675, -15.858], [-4.609, 2.675, -15.858], [1.543, 2.675, -15.858], [0.007, 1.785, -14.214], [-1.531, 4.448, -14.214], [-3.069, 1.785, -14.214], [-4.606, 2.67, -12.632], [1.545, 2.67, -12.632], [-1.53, 2.67, -12.632], [-4.611, 2.666, -10.374], [1.541, 2.666, -10.374], [-1.535, 2.666, -10.373], [-3.074, 3.553, -9.787], [-1.536, 0.89, -9.786], [0.002, 3.553, -9.786], [-3.074, 3.553, -7.861], [3.077, 3.554, -7.86], [0.001, 3.553, -7.861], [0.002, 1.777, -7.265], [1.538, 4.441, -7.265], [-1.536, 4.442, -7.265], [0.002, 1.778, -5.348], [1.54, 4.441, -5.349], [-1.537, 4.441, -5.348], [1.539, 0.889, -4.731], [-1.536, 0.889, -4.731], [0.001, 3.553, -4.731], [1.538, 0.888, -2.832], [-1.538, 0.888, -2.832], [0.0, 3.552, -2.832], [-1.538, 2.664, -2.209], [0.0, 0.0, -2.209], [1.538, 2.664, -2.209], [-1.538, 2.664, -0.315], [0.0, 0.0, -0.315], [1.538, 2.664, -0.315], [1.538, 0.888, 0.315], [-1.538, 0.888, 0.315], [0.0, 3.552, 0.315], [1.538, 0.888, 2.203], [-1.538, 0.888, 2.203], [0.0, 3.552, 2.203], [0.0, 1.776, 2.826], [1.538, 4.44, 2.826], [-1.538, 4.44, 2.826], [-0.001, 1.774, 4.714], [1.538, 4.439, 4.714], [-1.538, 4.438, 4.714], [1.537, 0.887, 5.356], [-1.539, 0.886, 5.357], [-0.0, 3.55, 5.356], [-0.0, 3.549, 7.226], [1.538, 0.886, 7.225], [-1.538, 0.886, 7.226], [-1.539, 2.662, 7.874], [-4.614, 2.661, 7.874], [1.538, 2.662, 7.874], [-1.536, 2.66, 9.739], [-4.611, 2.662, 9.738], [1.538, 2.662, 9.738], [-3.073, 3.549, 10.396], [0.0, 3.55, 10.396], [-1.537, 0.884, 10.396], [-0.003, 3.549, 12.228], [1.535, 0.886, 12.228], [-1.541, 0.886, 12.228], [-1.541, 2.663, 13.779], [1.535, 2.663, 13.779], [-0.003, -0.001, 13.779], [1.536, 0.887, 15.431], [-0.002, 3.551, 15.431], [-1.54, 0.887, 15.431], [1.537, 2.662, 17.062], [-1.539, 2.662, 17.062], [-0.001, -0.002, 17.062], [1.536, 0.885, 18.709], [-1.539, 0.885, 18.709], [-0.001, 3.548, 18.709], [1.537, 2.659, 20.357], [-1.539, 2.659, 20.357], [-0.001, -0.004, 20.357]]}, "structure_relaxed_in_r2scan": {"lattice_angstrom": [[4.614, 2.664, 0.0], [-4.614, 2.664, 0.0], [-0.005, -1.778, 37.854]], "species": ["P", "P", "P", "Mo", "Mo", "Mo", "P", "P", "P", "Si", "Si", "Si", "C", "C", "C", "Si", "Si", "Si", "C", "C", "C", "Si", "Si", "Si", "C", "C", "C", "Si", "Si", "Si", "C", "C", "C", "Si", "Si", "Si", "C", "C", "C", "Si", "Si", "Si", "C", "C", "C", "Si", "Si", "Si", "C", "C", "C", "Si", "Si", "Si", "C", "C", "C", "Si", "Si", "Si", "C", "C", "C", "P", "P", "P", "Mo", "Mo", "Mo", "P", "P", "P", "Mo", "Mo", "Mo", "P", "P", "P", "Mo", "Mo", "Mo"], "cartesian_positions_angstrom": [[-1.535, 2.667, -15.85], [-4.61, 2.667, -15.85], [1.541, 2.667, -15.85], [0.003, 1.777, -14.207], [-1.535, 4.441, -14.207], [-3.073, 1.777, -14.207], [-4.61, 2.666, -12.623], [1.541, 2.666, -12.623], [-1.535, 2.666, -12.623], [-4.612, 2.668, -10.389], [1.54, 2.668, -10.389], [-1.536, 2.668, -10.389], [-3.074, 3.556, -9.768], [-1.536, 0.893, -9.768], [0.002, 3.556, -9.768], [-3.075, 3.556, -7.872], [3.077, 3.556, -7.872], [0.001, 3.556, -7.872], [0.001, 1.78, -7.248], [1.539, 4.444, -7.248], [-1.537, 4.444, -7.248], [0.001, 1.779, -5.352], [1.539, 4.442, -5.352], [-1.538, 4.442, -5.352], [1.538, 0.89, -4.721], [-1.537, 0.89, -4.721], [0.0, 3.555, -4.721], [1.538, 0.888, -2.832], [-1.538, 0.888, -2.832], [0.0, 3.552, -2.832], [-1.538, 2.664, -2.209], [0.0, 0.0, -2.209], [1.538, 2.664, -2.209], [-1.538, 2.664, -0.315], [0.0, 0.0, -0.315], [1.538, 2.664, -0.315], [1.538, 0.888, 0.315], [-1.538, 0.888, 0.315], [0.0, 3.552, 0.315], [1.538, 0.888, 2.203], [-1.538, 0.888, 2.203], [0.0, 3.552, 2.203], [0.0, 1.776, 2.826], [1.538, 4.44, 2.826], [-1.538, 4.44, 2.826], [-0.0, 1.774, 4.72], [1.537, 4.437, 4.72], [-1.538, 4.438, 4.72], [1.538, 0.885, 5.354], [-1.538, 0.886, 5.354], [-0.001, 3.549, 5.354], [-0.001, 3.548, 7.24], [1.538, 0.884, 7.24], [-1.539, 0.884, 7.24], [-1.539, 2.66, 7.87], [-4.614, 2.66, 7.87], [1.537, 2.66, 7.87], [-1.539, 2.659, 9.76], [-4.615, 2.659, 9.76], [1.537, 2.659, 9.76], [-3.077, 3.547, 10.391], [-0.001, 3.546, 10.391], [-1.539, 0.883, 10.391], [-0.001, 3.55, 12.226], [1.537, 0.886, 12.226], [-1.539, 0.886, 12.226], [-1.539, 2.663, 13.775], [1.537, 2.663, 13.775], [-0.001, -0.001, 13.775], [1.536, 0.89, 15.437], [-0.001, 3.553, 15.437], [-1.539, 0.89, 15.437], [1.537, 2.661, 17.083], [-1.539, 2.661, 17.083], [-0.001, -0.003, 17.083], [1.536, 0.886, 18.721], [-1.539, 0.886, 18.721], [-0.001, 3.55, 18.721], [1.536, 2.66, 20.356], [-1.539, 2.66, 20.356], [-0.001, -0.003, 20.356]]}}], "notes_on_the_results": {"notes": ["at electron barriers under 0.06 eV the Fermi level is inside r²SCAN's own conduction band, whose electrons may hold the barrier up", "the search could add or remove atoms at the chemical potentials given, as if from a reservoir, and the interface energy includes what that gained; had the two crystals been their only source, with pure elements left over, the same cells would give 2.09 J/m², or less if those elements reacted in turn"]}, "run_times": ["structure search with the learned potential PET-MAD, 3 runs (81 to 173 atoms): 569 to 759 s each on 16 vCPUs (AMD EPYC).", "r²SCAN relaxation in our DFT code (81 atoms): 193 s on 16 vCPUs (Intel Xeon).", "r²SCAN single point in our DFT code (81 atoms): 184 s on 16 vCPUs (Intel Xeon)."]}